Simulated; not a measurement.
{"formula": "PtAg", "space_group": "P-6m2", "property": "relaxed structure and formation energy", "method": {"name": "r²SCAN", "program": "our DFT code", "known_error": "On alloys and other crystals with few anions or none in our tests, it missed measured formation enthalpies by 0.05 eV per atom and volumes by 1.5% on average. Its competing phases and elements may have used any of our builds. Put on one zero, their energies agreed within 0.13 meV per atom in nine of ten, but about one magnetic run in fifty ended in another state."}, "notes": ["A learned potential took the relaxation's first steps, and DFT finished it. No distortion of lower symmetry was looked for, except any that an order of spins or orbitals brings, so the crystal may be unstable against one.", "The values with spin–orbit coupling rest on a further run, with no atom moved. All the others leave it out. In our tests on six compounds, our DFT code and VASP differed by 0.01 eV per atom on average in the coupling's effect on the formation energy.", "The hull is built from a list of measured and predicted phases of these elements, in the same method. Most of those were relaxed by a learned potential and then loosely by DFT, which in a few left the potential's cell as it was.", "In our tests the cohesive energies of 22 transition metals missed by 0.4 eV per atom on average, and a compound carries its elements' errors in proportion.", "The states at the Fermi level are averaged over about 0.1 eV.", "The formation energy is relative to fcc Pt and fcc Ag.", "The relaxed crystal is itself among the listed phases, one from the Materials Project."], "structure": {"cell": {"a": 2.783, "c": 4.788}, "sites": [["Pt", "1a", 0, 0, 0], ["Ag", "1d", "1/3", "2/3", 0.5]], "relaxed_in": "r²SCAN", "before_relaxation": {"source": "a calculated one from the Materials Project", "space_group": "P-6m2", "cell": {"a": 2.783, "c": 4.795}, "sites": [["Pt", "1a", 0, 0, 0], ["Ag", "1d", "1/3", "2/3", 0.5]]}}, "values": {"formation_energy_eV_per_atom": -0.071, "energy_above_hull_meV_per_atom": 11, "cohesive_energy_eV_per_atom": 4.35, "band_gap_eV": 0.0, "states_at_fermi_level_per_eV_per_atom": 0.39, "unenhanced_sommerfeld_coefficient_mJ_per_K2_per_mol_of_atoms": 0.92, "density_g_per_cm3": 15.66, "volume_Å3_per_atom": 16.06, "magnetic_order": "none", "formation_energy_with_spin_orbit_eV_per_atom": -0.056, "band_gap_with_spin_orbit_eV": 0.0, "states_at_fermi_level_with_spin_orbit_per_eV_per_atom": 0.41, "dimensions_of_bonding": 3, "is_polar": false, "nearest_neighbours_Å": {"Ag–Ag": 2.78, "Pt–Pt": 2.78}, "neighbours": {"Pt": "6 Pt at 2.78 Å and 6 Ag at 2.88 Å [anticuboctahedron]", "Ag": "6 Ag at 2.78 Å and 6 Pt at 2.88 Å [anticuboctahedron]"}, "lowest_mixture_of_other_formulas": [{"formula": "Pt2Ag3", "space_group": "R-3m", "share_of_atoms": 0.789, "formation_energy_eV_per_atom": -0.066, "structure_is_from": "Alexandria"}, {"formula": "Pt7Ag", "space_group": "Fm-3m", "share_of_atoms": 0.21, "formation_energy_eV_per_atom": -0.015, "structure_is_by_analogy": true}], "energy_above_that_mixture_meV_per_atom": -15}, "notes_on_the_results": {"notes": ["The crystal lies 11 meV per atom above another structure of this formula, one from the Materials Project in space group R-3m. That structure has a formation energy of −0.082 eV per atom and 16.0 Å³ per atom, and is listed with 2 atoms in its primitive cell. On its own mesh of k-points, that structure's gap is zero in r²SCAN.", "No lower state came from starting with parallel spins. The first, coarse run had moments, which died in the relaxation."]}, "run_times": {"relaxation_and_ground_state": ["Our DFT code, r²SCAN single point, 4 runs (2 atoms): from 4 s (320 k-points, spin-polarised) to 8 s (2,025 k-points, spin-polarised, light settings) on 4 vCPUs (Intel Xeon), summing to 22 s.", "Our DFT code, r²SCAN relaxation, 3 runs (2 atoms, 6 steps): from 18 s to 79 s (both of those: 3,240 k-points, spin-polarised) on 4 vCPUs, summing to 2.0 min.", "Our DFT code, r²SCAN single point with band energies (2 atoms, 1,568 k-points, bands at 468 k-points): 5 s on 4 vCPUs (Intel Xeon 6975P-C).", "Our DFT code, r²SCAN single point with density of states (2 atoms, 5,292 k-points): 24 s on 4 vCPUs (Intel Xeon).", "Our DFT code, r²SCAN+SOC single point with density of states (2 atoms, 5,292 k-points): 11 s on 16 vCPUs (AMD EPYC).", "Together these used 14 vCPU-minutes."]}}